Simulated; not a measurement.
{"formula": "K2CrO3", "space_group": "C2/c", "property": "magnetocrystalline anisotropy and orbital moments", "method": {"name": "r²SCAN with spin–orbit coupling, in the projected form, by second variation", "program": "dft", "known_error": "Our tests hardly cover such a crystal, and so don't give its error. r²SCAN has no unique form for spins that can tilt. On 60 random magnets with small cells, in the DFT code but with older PAW data and coarser k-meshes, the spin–orbit part in its multicollinear form, which we trust less, differed from the projected form's by a median of 21%, and had the other sign for 6. In the projected form, second variation came within 10% of self-consistent runs for 56 of the 58 of those that had both."}, "notes": ["These values belong to the calculated collinear order, which may well not be the real one, and another order would have others.", "The anisotropy is for 0 K, and includes the dipolar energy. We haven't tested the orbital moments against measurements.", "An element's sites are numbered as they come in the structure.", "The remaining notes are on the crystal's structure and ground state.", "In our tests on oxides, the gap in r²SCAN with a U missed measured ones by 0.5 eV on average, and was about as often too wide as too narrow.", "r²SCAN+U can choose the wrong magnetic order, or give one to a crystal that really has none."], "caution": "Some of these results are doubtful; see the notes after them.", "structure": {"cell": {"a": 9.869, "b": 6.963, "c": 5.39, "beta": 96.69}, "sites": [["K", "8f", 0.1611, 0.1422, 0.2181], ["Cr", "4e", 0, 0.5766, 0.25], ["O", "4e", 0, 0.8265, 0.25], ["O", "8f", 0.1212, 0.4607, 0.4775]], "relaxed_in": "r²SCAN+U (U = 1 eV on Cr)", "starting_structure": "a calculated one from the Alexandria database"}, "values": {"anisotropy_constant_MJ_per_m3": 0.034, "anisotropy_energy_meV_per_magnetic_atom": 0.02, "easy_axis": "b", "hard_axis": "[−0.44 0 1]", "direction_is_clear_of_the_known_error": false, "spin_magnetisation_T": 0.25, "orbital_moments_μB": {"spins along b": {"Cr": -0.028, "O1": -0.002}, "spins along [0.64 0 1]": {"Cr": -0.027, "O1": 0.004}}}, "ground_state": {"method": "r²SCAN+U", "program": "dft", "energy_above_hull_meV_per_atom": 14, "magnetic_order": "ferromagnetic", "kind_of_order_is_decided_in_this_method": false}, "notes_on_the_results": {"notes": ["These values may be far off, even in sign, since it is an insulator whose Cr has 2 of one spin's d orbitals, and none of the other's, over 80% full.", "Spin–orbit coupling is added to the collinear state by second variation. In r²SCAN the spin moments within atomic spheres are Cr 1.53 μB. This calculation leaves out the U, so its moments and gap differ from the ground state's. Without spin–orbit coupling, and on a rough k-mesh, the gap is about 1.6 eV.", "The easiest direction comes out as b. Spins along [0.64 0 1] cost 0.0196 meV per magnetic atom more, and along [−0.44 0 1], the hardest, 0.1944. The barrier between the first two is K = 0.0342 MJ/m³. K is less than semilocal functionals usually miss by in an insulator, so which direction is easier isn't settled.", "In meV per magnetic atom, the energy along [0.64 0 1] less that along b is made of +0.0245 from spin–orbit coupling in second variation and −0.0049 from the dipolar fields between the atoms (without a sample's shape). Half the change in each element's spin–orbit energy is K −0.0003, Cr +0.0182, O +0.0065. That splits what two elements cause together equally between them, and would add up to the first part if second order were exact.", "Orbital moments are means over a site's atoms, projected on orthogonalised (Löwdin) atomic orbitals, in second variation, and positive where parallel to the atom's spin.", "The anisotropy field 2|K|/M would be 0.339 T and the hardness 0.82, but no field, magnetic hardness or energy product is given as a value, since K's sign isn't settled.", "The dipolar part is summed over the spin density of the run without spin–orbit coupling. It leaves out each atom's field on itself, taking an atom to be all the points that lie nearest to it. With touching spheres as the atoms, it would be −0.0063 meV per magnetic atom, in place of −0.0049.", "In its projected form, r²SCAN sees the spin density only along the direction that is being tested, so a tilt of the spins away from that direction has no exchange field.", "The finest k-mesh has 400 points, with a smearing of 0.05 eV. The directions are compared by their free energies at that smearing. The PAW data and the cutoff, of 594 eV, are the defaults of the DFT code.", "The remaining notes are on the crystal's structure and ground state.", "The magnetic order is undecided, since the lowest states are too close to rank with confidence."]}, "run_times": {"this_property": ["r²SCAN single point (12 atoms, 50 k-points, spin-polarised): 24 s on 4 vCPUs (Intel Xeon).", "NumPy and SciPy, dipolar sum over the spin density: 14 s on 4 vCPUs (Intel Xeon).", "r²SCAN single point with force-theorem magnetic anisotropy, continued from the converged state, 2 runs (12 atoms, 50 k-points, spin-polarised): 2.3 min and 2.9 min (400-point k-mesh for the non-self-consistent bands) on 4 vCPUs (Intel Xeon).", "Together these used 23 vCPU-minutes."]}}